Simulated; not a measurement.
{"step": "HCOOH* → HCOO* + H*", "covered_by": "Cl*, 10 in the cell, or 8.9 a nm²", "face": "Mo(110)", "about": "Part of a network of reactions for the thermal atomic layer deposition of Mo on itself. The slab was cut from the crystal at rev-vdW-DF2's lattice (a = 3.149 Å), and is 6.7 Å thick, with its lowest 50% of atoms held. In rev-vdW-DF2's tests of this slab with Cl, CO and an adatom, a finer k-mesh than the energies' moved an energy of adsorption by up to 0.03 eV (1.5%), a wider cell (where the site was the same) by 0.02 eV (0.8%), and more held layers by 0.02 eV (0.9%), where the percentages are of those energies' mean size. ", "method": "Plane-wave PAW DFT in our DFT code. rev-vdW-DF2 made the structures and vibrations, from starts that learned potentials proposed, and r²SCAN+rVV10, optB88-vdW and RPBE are single points on those structures. optB88-vdW is close kin to rev-vdW-DF2, so their agreement shows little. RPBE has no dispersion, so it binds large fragments too weakly, to the slab and to each other. A star marks what is adsorbed. Energies are electronic, with no zero-point energy unless they say so. PET-MAD ran with D3 dispersion. The slab is Mo64, with its lowest 32 atoms held, in a cell of 1.12 nm² by 25 Å, with a dipole correction. Its k-mesh is 2×2 shifted for structures and 3×3 for energies, which are extrapolated from a Gaussian smearing of 0.2 eV. Each energy had a search for lower electronic states. rev-vdW-DF2's also tested for a magnet, and the other methods have spin only where it found one. In a bond or a structure the slab's atoms are marked (s) and the layer's (l), and z is from the slab's highest atom under the layer alone. Atoms count as bonded within 1.22 times the sum of their covalent radii plus 0.1 Å, and hollows of different stacking aren't told apart. Wavenumbers are with the slab held still, so by the reduced mass the stretch of a bond to one of its atoms is too low, by up to about half where that atom is much the lighter. The layer is held still too, so the stretch of a heavy atom's bond to one of its light atoms can be several times too low. The layer's copies are spectators, and whatever the equation names is added to them. Every structure has that same count, which stay whole on the slab but are arranged anew, and its energy is taken against the layer alone, as its own search arranged it, which needn't be the lowest way. What is added can squeeze the spectators into the rest of a small cell, which can cost more than on a wide face at this coverage. Only a metal atom that is added, bare or in a complex, may bond to spectators, and not if one of its ligands is their like. Any other bond to one counts as another species, and so as another step. Whether such a layer would form, or last at a process's temperature, isn't tested here. Each reactant and product is at its lowest found, in a cell of its own with the whole layer.", "the_layer_alone_in_rev-vdW-DF2": {"copies_by_their_bonds": {"Cl to 3 Mo": 10}}, "search": "The learned potential PET-MAD began 18 scans and 40 guesses with the bonds half made, tried tops in 64 further arrangements of the spectators, and refined the lowest. DFT tried 3 of its lowest paths, and a lower one may exist. Moves between sites, of the spectators too, are taken to be faster than the step.", "known_errors": ["Against 15 barriers of small molecules on Ru, Rh, Ir and NiAl, derived from measurements (three are those of functionals that match molecular beams, one of them RPBE), the mean absolute error was 0.41 eV (46% of the mean size) in rev-vdW-DF2, 0.50 (55%) in r²SCAN+rVV10, 0.35 (39%) in optB88-vdW and 0.16 (18%) in RPBE. On average rev-vdW-DF2 put the 7 from the gas 0.56 eV (77%) too low, the 5 splittings on the surface 0.29 eV (31%) too low and the 3 recombinations 0.28 eV (22%) too high. In rev-vdW-DF2, 29 differences between them of over 0.2 eV (0.87 on average) were 58% off, and 86% had the right sign. So rev-vdW-DF2 missed our pass mark (0.2 eV and 25%, with differences under 50% off and 85% right in sign). RPBE met it. Trends between faces are barely tested. No measured case had a halogen, a precursor or a large ligand, or was on Mo or a silicide.", "That check is of clean faces. Among spectators only two values were checked, water's binding among O on Ru and CO's barrier to burning among O on Rh (with 0.44 of a layer, against the measured 0.5), and the mean absolute error was 0.18 eV (20% of the mean size) in rev-vdW-DF2, 0.33 (37%) in r²SCAN+rVV10, 0.18 (21%) in optB88-vdW and 0.27 (30%) in RPBE. These are too few for a pass.", "A lower arrangement may exist. A fragment that is no step's reactant has seldom had such a start.", "Of 161 random states and tops on covered faces, a search twice as long from another seed found one lower by over 0.1 eV for 29 (18%), by 1.12 eV at most, and only a higher one for 25. It found one for 1 of the 2 that had none.", "In 14 random cases with no spin in the narrower cells, VASP's r²SCAN+rVV10 gave the saddles' heights over their two ends within 0.008 eV of this program's on average (1.0% of their mean size), and 0.04 eV at worst."], "outcome": "The top is a saddle that was converged on DFT's forces, with a negative curvature along its mode. DFT relaxations from its two sides gave the structures before and after it. Those could stop at 0.05 eV/Å, so either may be a shelf and no true minimum.", "top_above_the_reactants_eV": {"covered": {"rev-vdW-DF2": 0.5, "r²SCAN+rVV10": 0.34, "optB88-vdW": 0.58, "RPBE": 1.38, "range": "1.04 eV, 149% of their mean size (0.24 eV without RPBE)"}, "clean": {"rev-vdW-DF2": 0.6, "r²SCAN+rVV10": 0.62, "optB88-vdW": 0.68, "RPBE": 0.6}}, "top_above_the_free_molecule_eV": {"covered": {"rev-vdW-DF2": 0.26, "r²SCAN+rVV10": 0.05, "optB88-vdW": 0.27, "RPBE": 1.46, "range": "1.41 eV, 276% of their mean size (0.22 eV without RPBE)", "signs": "agree"}, "clean": {"rev-vdW-DF2": -1.09, "r²SCAN+rVV10": -1.32, "optB88-vdW": -1.04, "RPBE": -0.07}}, "top_above_the_products_eV": {"covered": {"rev-vdW-DF2": 0.76, "r²SCAN+rVV10": 0.93, "optB88-vdW": 0.75, "RPBE": 0.54, "range": "0.39 eV, 52% of their mean size (0.18 eV without RPBE)"}, "clean": {"rev-vdW-DF2": 1.74, "r²SCAN+rVV10": 1.86, "optB88-vdW": 1.79, "RPBE": 1.66}}, "reaction_energy_eV": {"covered": {"rev-vdW-DF2": -0.26, "r²SCAN+rVV10": -0.59, "optB88-vdW": -0.17, "RPBE": 0.84, "range": "1.43 eV, 308% of their mean size (0.42 eV without RPBE)", "signs": "differ, but only by RPBE's"}, "clean": {"rev-vdW-DF2": -1.14, "r²SCAN+rVV10": -1.24, "optB88-vdW": -1.11, "RPBE": -1.06}}, "rise_of_the_top_from_the_clean_face_eV": {"rev-vdW-DF2": 1.35, "r²SCAN+rVV10": 1.37, "optB88-vdW": 1.31, "RPBE": 1.54, "range": "0.23 eV, 17% of their mean size (0.06 eV without RPBE)", "signs": "agree"}, "rates": {"about": "By transition-state theory, at kT/h over the highest in free energy of the top and the two sides, with no tunnelling, diffusion or count of equivalent paths. Where two fragments meet, a constant is per site, and is to be multiplied by both coverages. The adsorbate's atoms vibrate harmonically on a rigid slab, with imaginary modes and those under 50 cm⁻¹ raised to that, which understates the entropy of what is loosely bound. They leave out the layer's own vibrations and the entropy of its arrangements.", "°C": [200, 300, 400], "forward": {"rev-vdW-DF2_zero_point_change_to_the_top_eV": -0.15, "rev-vdW-DF2_prefactor_over_the_top_at_300_°C_per_s": "4.2e+10", "log10_rate_constant_per_s": {"rev-vdW-DF2": [6.9, 7.5, 8.0], "r²SCAN+rVV10": [8.6, 9.0, 9.2], "optB88-vdW": [6.0, 6.8, 7.4], "RPBE": [-2.4, -0.1, 1.5], "range": [11.0, 9.1, 7.7], "range_without_RPBE": [2.6, 2.2, 1.8]}}, "backward": {"rev-vdW-DF2_zero_point_change_to_the_top_eV": -0.05, "rev-vdW-DF2_prefactor_over_the_top_at_300_°C_per_s": "1.0e+13", "log10_rate_constant_per_s": {"rev-vdW-DF2": [5.5, 6.8, 7.8], "r²SCAN+rVV10": [3.6, 5.3, 6.5], "optB88-vdW": [5.5, 6.8, 7.8], "RPBE": [7.8, 8.7, 9.4], "range": [4.2, 3.4, 2.9], "range_without_RPBE": [1.9, 1.5, 1.3]}}, "from_the_gas": {"about": "Of an ideal gas that is trapped at every collision, and then either leaves or takes this step, on 15 sites a nm². It assumes a free way to where the path begins, which may be a ready hole in the layer, so the real chance may be orders of magnitude lower.", "collisions_per_site_and_s_at_10_Pa": [12000.0, 11000.0, 10000.0], "log10_chance_per_collision_if_the_way_in_is_free": {"rev-vdW-DF2": [-6.2, -5.8, -5.5], "r²SCAN+rVV10": [-3.9, -3.9, -3.9], "optB88-vdW": [-6.2, -5.8, -5.5], "RPBE": [-19.0, -16.4, -14.5], "range": [15.1, 12.5, 10.6], "range_without_RPBE": [2.3, 1.9, 1.6]}}}, "in_rev-vdW-DF2": {"apart": {"HCOOH*": "it lies clear of the slab", "H*": "H to 3 Mo", "HCOO*": "O to 3 Mo"}, "along_the_path": {"before": {"eV_against_the_top_on_the_structures_mesh": -0.16, "parting_O4–H5_Å": 1.02, "bonded": "O to 1 Mo"}, "top": {"eV_against_the_top_on_the_structures_mesh": 0.0, "parting_O4–H5_Å": 1.28, "bonded": "O to 1 Mo"}, "after": {"eV_against_the_top_on_the_structures_mesh": -1.01, "parting_O4–H5_Å": 2.89, "bonded": "O to 2 Mo; H to 3 Mo"}}, "at_the_top": {"bonds_to_the_slab_Å": {"O1–Mo(s)": [2.23]}, "own_bonds_Å": {"O1–C2": 1.27, "C2–H3": 1.1, "C2–O4": 1.27}, "bader_charge_e": -0.46, "bader_charges_e": {"O1": -1.17, "C2": 1.56, "H3": 0.09, "O4": -1.07, "H5": 0.13}, "work_function_eV": {"the_layer_alone": 4.63, "with_it": 4.35}, "wavenumbers_cm-1": "1145i 85 141 174 245 283 346 732 885 967 1139 1303 1316 1549 2970", "to_the_nearest_spectators_Å": ["O1–Cl(l) 2.89", "O1–Cl(l) 2.97", "H5–Cl(l) 3.17"], "structure_Å": "O1 0.00 0.00 2.01; C2 -0.53 -0.69 2.93; H3 -0.60 -0.24 3.93; O4 -1.01 -1.86 2.77; H5 -1.05 -2.03 1.50; Mo(s) 0.36 -0.94 0.02; Cl(l) 1.95 -2.11 1.74; Cl(l) -1.69 2.42 1.67; Cl(l) 0.39 -4.86 1.42"}}, "notes": ["HCOOH* is bound differently on the clean face (O to 2 Mo; C to 1 Mo; O to 1 Mo), so the two faces' values are of unlike states."], "doubts": ["The barrier to getting through the layer from the gas has no estimate here, and may be what limits this step."], "run_times": ["a search for a fragment's layers with the learned potential PET-MAD (80 atoms): 1,005 s on 16 vCPUs (AMD EPYC).", "anneals by molecular dynamics, and relaxations with a learned potential, and not DFT (74 atoms): 76 s on one shared H100.", "relaxations with a learned potential, and not DFT (74 atoms): 2 s on one shared H100.", "rev-vdW-DF2 relaxation of a slab in our DFT code, 5 runs (74 atoms): 46 to 187 s each on 16 vCPUs (AMD EPYC, Intel Xeon).", "rev-vdW-DF2 single point on a slab in our DFT code, with a search for lower electronic states, 4 runs (74 to 79 atoms): 24 to 526 s each on 16 vCPUs (AMD EPYC).", "a search for a fragment's poses with the learned potential PET-MAD (69 atoms): 295 s on 16 vCPUs (AMD EPYC).", "a search for a step's saddles with the learned potential PET-MAD, 2 runs (69 to 79 atoms): 692 to 1,608 s each on 16 vCPUs (AMD EPYC).", "a search for a fragment's poses among spectators with the learned potential PET-MAD (79 atoms): 585 s on 16 vCPUs (Intel Xeon).", "rev-vdW-DF2 search for a saddle and its ends in our DFT code, with the learned potential PET-MAD choosing the steps (79 atoms): 1,936 s on 16 vCPUs (AMD EPYC).", "r²SCAN+rVV10 single point on a slab in our DFT code, with a search for lower electronic states, 2 runs (74 to 79 atoms): 152 to 206 s each on 16 vCPUs (AMD EPYC).", "optB88-vdW single point on a slab in our DFT code, with a search for lower electronic states, 2 runs (74 to 79 atoms): 42 to 138 s each on 16 vCPUs (AMD EPYC, Intel Xeon).", "RPBE single point on a slab in our DFT code, with a search for lower electronic states, 2 runs (74 to 79 atoms): 41 to 122 s each on 16 vCPUs (AMD EPYC, Intel Xeon).", "rev-vdW-DF2 force constants of an adsorbate by finite differences in our DFT code (79 atoms): 985 s on 16 vCPUs (AMD EPYC)."]}